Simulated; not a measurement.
{"formula": "Hf4PdGa", "space_group": "P4/mcc", "property": "electric field gradients and quadrupole couplings", "method": {"name": "r²SCAN", "program": "our DFT code", "known_error": "In our tests on 74 crystals, none a known magnet or with a U, 83 quadrupole couplings lay typically 10% from the measured ones, but small ones can be far off, and in four salts with nearly degenerate d orbitals Fe's Mössbauer splittings were mostly 1.6 to 3 times too large."}, "notes": ["The gradients are for atoms at rest. Vzz is the tensor's principal value of largest size. A coupling is the size of eQVzz/h, for the isotope's tabulated quadrupole moment Q (Stone, IAEA, INDC(NDS)-0833, 2021).", "Spin–orbit coupling is left out, which can move the gradients at and beside Hf. In our tests it moved some heavy elements' by next to nothing, and Bi's in Bi₂Se₃ by over half.", "The gradient at Pd is what is left of large parts that cancel. In our repeats of gradients over 0.3 × 10²¹ V/m² that passed our other checks, our DFT code's and VASP's sizes differed by over a quarter at 3 of 36 sites of Pd and 12 of 55 of Pt.", "The gradients are those of the magnetic state, whose order, uneven filling of the orbitals or slight distortion can give a site a gradient or an asymmetry that the structure's symmetry forbids. Where it makes a site's atoms differ, the largest is given. An NQR line leaves out the hyperfine field of that order, which would split it."], "caution": "Some of these results are doubtful; see the notes after them.", "structure": {"cell": {"a": 6.652, "c": 5.313}, "sites": [["Hf", "8m", 0.1567, 0.3432, 0], ["Pd", "2a", 0, 0, 0.25], ["Ga", "2c", 0.5, 0.5, 0.25]], "relaxed_in": "r²SCAN", "starting_structure": "a calculated one from the Alexandria database"}, "values": {"sites": {"Hf": {"Vzz_1e21_V_per_m2": 9.45, "asymmetry": 0.29, "isotope": "177Hf", "quadrupole_coupling_size_MHz": 770, "highest_NQR_line_MHz": 164}, "Pd": {"Vzz_1e21_V_per_m2": -5.76, "asymmetry": 0.0, "isotope": "105Pd", "quadrupole_coupling_size_MHz": 91.9, "highest_NQR_line_MHz": 27.6}, "Ga": {"Vzz_1e21_V_per_m2": 7.3, "asymmetry": 0.0, "Vzz_axis": "along c (towards a neighbouring Ga)", "isotope": "69Ga", "quadrupole_coupling_size_MHz": 30.2, "highest_NQR_line_MHz": 15.1}}}, "ground_state": {"method": "r²SCAN", "program": "our DFT code", "energy_above_hull_meV_per_atom": 37, "magnetic_order": "antiferromagnetic"}, "notes_on_the_results": {"notes": ["By Löwdin's projections, Ga's p orbital along the axis of Vzz holds 0.74 electrons, and the two across it 0.98 each on average. These counts move charge from anions to cations, so they compare only between sites with like neighbours, and to about 0.03 electron. In our tests such counts followed large changes of a gradient, but not always those of about 10%.", "At Hf and Pd, a coarser mesh of k-points may change the gradient by up to a quarter, or by 0.04 × 10²¹ V/m² where it is small.", "The remaining notes are on the crystal's structure and ground state.", "Only some starts reach its moments, and DFT often gives such a metal moments that the real one lacks, so this one's may not be real."]}, "run_times": {"this_property": ["Our DFT code, r²SCAN single point with electric field gradients, 2 runs (24 atoms, spin-polarised): 2.3 min (192 k-points) and 5.3 min (384 k-points) on 16 vCPUs (Intel Xeon).", "Our DFT code, r²SCAN single point (24 atoms, 192 k-points, spin-polarised): 4.3 min on 16 vCPUs (Intel Xeon).", "Together these used 3.2 vCPU-hours."]}}